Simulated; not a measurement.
{"formula": "SrCaSn", "space_group": "P2_1/m", "property": "electric field gradients and quadrupole couplings", "method": {"name": "r²SCAN", "program": "dft", "known_error": "In our tests on 74 crystals, 83 quadrupole couplings of various elements lay typically 10% from the measured ones, and within 25% four times in five, though small ones can be far off."}, "notes": ["The gradients are for atoms at rest. Vzz is the tensor's principal value of largest size. A coupling is the size of eQVzz/h, for the isotope's tabulated quadrupole moment Q (Stone, IAEA, INDC(NDS)-0833, 2021). A site's number counts its element's sites in the structure's order.", "Spin–orbit coupling is left out, which can move the gradients at and beside Sn. In our tests it moved some heavy elements' by next to nothing, and Bi's in Bi₂Se₃ by over half."], "caution": "Some of these results are doubtful; see the notes after them.", "structure": {"cell": {"a": 8.469, "b": 5.111, "c": 14.645, "beta": 89.95}, "sites": [["Sr", "2e", 0.0098, 0.25, 0.2042], ["Sr", "2e", 0.524, 0.25, 0.1215], ["Sr", "2e", 0.6435, 0.25, 0.4134], ["Ca", "2e", 0.0161, 0.25, 0.5912], ["Ca", "2e", 0.1521, 0.25, 0.9567], ["Ca", "2e", 0.6451, 0.25, 0.7125], ["Sn", "2e", 0.2288, 0.25, 0.4079], ["Sn", "2e", 0.2747, 0.25, 0.7476], ["Sn", "2e", 0.7668, 0.25, 0.9236]], "relaxed_in": "r²SCAN", "starting_structure": "a calculated one from the Alexandria database"}, "values": {"sites": {"Sr1": {"Vzz_1e21_V_per_m2": 3.94, "asymmetry": 0.25, "isotope": "87Sr", "quadrupole_coupling_size_MHz": 29.1, "highest_NQR_line_MHz": 4.82}, "Sr2": {"Vzz_1e21_V_per_m2": 4.1, "asymmetry": 0.13, "isotope": "87Sr", "quadrupole_coupling_size_MHz": 30.2, "highest_NQR_line_MHz": 5.03}, "Sr3": {"Vzz_1e21_V_per_m2": 3.64, "asymmetry": 0.07, "isotope": "87Sr", "quadrupole_coupling_size_MHz": 26.8, "highest_NQR_line_MHz": 4.47}, "Ca1": {"Vzz_1e21_V_per_m2": -1.41, "asymmetry": 0.07, "Vzz_axis": "towards a neighbouring Sn", "isotope": "43Ca", "quadrupole_coupling_size_MHz": 1.39, "highest_NQR_line_MHz": 0.298}, "Ca2": {"Vzz_1e21_V_per_m2": 0.92, "asymmetry": 0.34, "Vzz_axis": "towards a neighbouring Sn", "isotope": "43Ca", "quadrupole_coupling_size_MHz": 0.909, "highest_NQR_line_MHz": 0.193}, "Ca3": {"Vzz_1e21_V_per_m2": -0.84, "asymmetry": 0.26, "Vzz_axis": "at 32° to its shortest bond (to Sn)", "isotope": "43Ca", "quadrupole_coupling_size_MHz": 0.832, "highest_NQR_line_MHz": 0.177}, "Sn1": {"Vzz_1e21_V_per_m2": 3.82, "asymmetry": 0.94}, "Sn2": {"Vzz_1e21_V_per_m2": 3.13, "asymmetry": 0.34}, "Sn3": {"Vzz_1e21_V_per_m2": -4.17, "asymmetry": 0.93}}}, "ground_state": {"method": "r²SCAN", "program": "dft", "energy_above_hull_meV_per_atom": 19, "magnetic_order": "none"}, "notes_on_the_results": {"notes": ["Where the asymmetry is near 1, Vzz's sign and axis say little.", "The remaining notes are on the crystal's structure and ground state.", "The crystal lies 19 meV per atom above another structure of this formula, a measured one (COD 1528699) in space group Pnma.", "At its size, the gap in r²SCAN is typically 20 to 40% too narrow, by our tests, and can be under half the real one."]}, "run_times": {"this_property": ["r²SCAN single point with electric field gradients (18 atoms, 60 k-points): 11 s on 16 vCPUs (AMD EPYC)."]}}